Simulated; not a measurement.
{"formula": "BaPd2Te4", "space_group": "P2_1/m", "property": "electric field gradients and quadrupole couplings", "method": {"name": "r²SCAN+rVV10", "program": "dft", "known_error": "In our tests on 74 crystals, 83 quadrupole couplings of various elements lay typically 10% from the measured ones, and within 25% four times in five, though small ones can be far off."}, "notes": ["The gradients are for atoms at rest. Vzz is the tensor's principal value of largest size. A coupling is the size of eQVzz/h, for the isotope's tabulated quadrupole moment Q (Stone, IAEA, INDC(NDS)-0833, 2021). A site's number counts its element's sites in the structure's order.", "Spin–orbit coupling is left out, which can move the gradients at and beside Te. In our tests it moved some heavy elements' by next to nothing, and Bi's in Bi₂Se₃ by over half.", "The remaining notes are on the crystal's structure and ground state.", "Without spin–orbit coupling, a narrow gap in r²SCAN+rVV10 of a compound of Sb, Te, Hg or Tl can be too wide as well as too narrow."], "caution": "Some of these results are doubtful; see the notes after them.", "structure": {"cell": {"a": 7.359, "b": 7.658, "c": 8.064, "beta": 108.12}, "sites": [["Ba", "2e", 0.2949, 0.25, 0.4957], ["Pd", "2a", 0, 0, 0], ["Pd", "2e", 0.5146, 0.25, 1.0083], ["Te", "2e", 0.0588, 0.25, 0.8036], ["Te", "2e", 0.7866, 0.25, 0.468], ["Te", "4f", 0.3686, 0.003, 0.1528]], "relaxed_in": "r²SCAN+rVV10", "starting_structure": "a guess, made by putting other elements into another crystal's structure, and relaxing or resizing it with learned potentials"}, "values": {"sites": {"Ba": {"Vzz_1e21_V_per_m2": -4.27, "asymmetry": 0.14, "Vzz_axis": "towards a neighbouring Te", "isotope": "137Ba", "quadrupole_coupling_size_MHz": 24.3, "highest_NQR_line_MHz": 12.2}, "Pd1": {"Vzz_1e21_V_per_m2": null}, "Pd2": {"Vzz_1e21_V_per_m2": null}, "Te1": {"Vzz_1e21_V_per_m2": 47.2, "asymmetry": 0.5}, "Te2": {"Vzz_1e21_V_per_m2": 66.7, "asymmetry": 0.07}, "Te3": {"Vzz_1e21_V_per_m2": 15.4, "asymmetry": 0.66}}}, "ground_state": {"method": "r²SCAN+rVV10", "program": "dft", "energy_above_hull_meV_per_atom": 81, "magnetic_order": "none"}, "notes_on_the_results": {"notes": ["In 10²¹ V/m², Vzz comes out as −2.38 (asymmetry 0.92) at Pd1 and −1.4 (asymmetry 0.37) at Pd2. That isn't given as a value, since it's what is left of large parts that cancel, on which our codes have disagreed.", "Where the asymmetry is near 1, Vzz's sign and axis say little."]}, "run_times": {"this_property": ["r²SCAN+rVV10 single point with electric field gradients (14 atoms, 90 k-points): 19 s on 16 vCPUs (Intel Xeon)."]}}